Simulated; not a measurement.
{"formula": "Ag2HgSnSe4", "space_group": "Pmn2_1", "property": "dilute substitutional solute", "of": {"solute": "Ba"}, "method": {"name": "r²SCAN+rVV10 supercell, relaxed in a fixed cell and corrected for its strain", "program": "dft", "known_error": "In pure non-magnetic metals, plain r²SCAN missed 22 measured heats of solution by 0.13 eV on average and up to 0.5, 32 changes of volume by 0.6 Å³ and up to 3.8, with transition metals' the worst, and 18 bindings with a vacancy by 0.07 eV and up to 0.2, and all three heats at saturation were 0.3 to 0.7 eV too high; no compound was checked."}, "notes": ["An element's sites are numbered in the order in which the structure lists them.", "The values leave out spin–orbit coupling.", "The remaining notes are on the crystal's structure and ground state.", "r²SCAN+rVV10 puts Cu's and Ag's filled d levels too high, so such a compound's gap is typically 0.6 to 1.1 eV too narrow, and can close."], "caution": "Some of these results are doubtful; see the notes after them.", "structure": {"cell": {"a": 8.386, "b": 7.45, "c": 7.073}, "sites": [["Ag", "4b", 0.2438, 0.1794, 0], ["Hg", "2a", 0, 0.3518, 0.4695], ["Sn", "2a", 0, 0.6678, 0.9791], ["Se", "2a", 0, 0.3489, 0.8529], ["Se", "2a", 0, 0.6828, 0.3408], ["Se", "4b", 0.2554, 0.1562, 0.3665]], "relaxed_in": "r²SCAN+rVV10", "starting_structure": "a measured one from the Crystallography Open Database"}, "values": {"heat_of_solution_from_its_element_eV": null, "heat_of_solution_at_saturation_eV": null, "change_of_volume_Å3_per_solute_atom": null}, "ground_state": {"method": "r²SCAN+rVV10", "program": "dft", "energy_above_hull_meV_per_atom": 14, "magnetic_order": "none"}, "notes_on_the_results": {"notes": ["One atom of Ba took the place of one of Hg or Ag or Sn or Se in a supercell of 48 atoms that repeats every 10.3 Å, and the atoms were relaxed in the fixed cell. Each of six unlike sites was calculated.", "With the Ba on Hg, a check fails. Of the 26 atoms over 5.1 Å away, it moves 2 by more than the 0.5 Å that is allowed. The largest such move is Hg's 0.57 Å, so the supercell may be too small for it, or the crystal unstable. With the Ba on Ag, a check fails. Of the 24 atoms over 5.0 Å away, it moves 2 by more than the 0.5 Å that is allowed. The largest such move is Ag's 0.58 Å, so the supercell may be too small for it, or the crystal unstable. It seems to shift the Fermi level of so small a supercell, which can make its energy far too high. So the numbers below are only as calculated, and none counts as a value.", "Its heat of solution on Hg is −4.22 eV, counted from bcc Ba (space group Im-3m), so dissolving it gives off heat. That is for the growth of the host that favours the solute most, with a chemical potential, counted from the element at 0 K, of −0.46 eV for Hg, in equilibrium with solid HgSe from the Materials Project, solid SnSe₂ from the Materials Project, solid Ag₈SnSe₆ from the Materials Project and solid AgSe₂ (structure by analogy). The heat would be −3.18 eV on Ag, −2.79 eV on Sn, −2.66 eV on Se1, −2.33 eV on Se3 and −1.89 eV on Se2, in the growth that favours each. So those differences needn't be site preferences. The Ba prefers the site of Hg to that of Ag by 1.04 eV where the host is grown poorest in Hg or Ag or Sn, and the site of Hg to that of Ag by 0.97 eV where it is poorest in Se. At saturation the heat on Hg is 0.94 eV, with chemical potentials, counted from the elements at 0 K, of −5.01 eV for Ba and −0.32 eV for Hg, in equilibrium with solid HgSe from the Materials Project, solid SnSe₂ from the Materials Project, solid Ag₈SnSe₆ from the Materials Project and solid BaAg₂SnSe₄ from the Materials Project. The higher the heat at saturation, the less dissolves.", "With the Ba on Hg, relaxing moves the nearest atoms: 4 Se by between 0.01 Å inwards and 1.01 Å outwards. The Ba ends 0.69 Å off the site, and as nearest neighbours has 6 Se at 3.15 to 3.73 Å and 1 Ag at 3.64 Å. By the cell's stress and the host's bulk modulus, each atom of Ba would swell the crystal by 3.6 Å³, or 13% of a mean atom's volume. This state has no moments, and no run started with one on the solute.", "With the Ba on Sn, a check fails. Of the 28 atoms over 5.0 Å away, it moves 4 by more than the 0.5 Å that is allowed. The largest such move is Se's 0.76 Å, so the supercell may be too small for it, or the crystal unstable. It seems to shift the Fermi level of so small a supercell, which can make its energy far too high. With the Ba on Se1, a check fails. Of the 24 atoms over 5.1 Å away, it moves 4 by more than the 0.5 Å that is allowed. The largest such move is Ag's 0.65 Å, so the supercell may be too small for it, or the crystal unstable. With the Ba on Se3, a check fails. Of the 27 atoms over 5.0 Å away, it moves 3 by more than the 0.5 Å that is allowed. The largest such move is Hg's 0.58 Å, so the supercell may be too small for it, or the crystal unstable. With the Ba on Se2, a check fails. Of the 24 atoms over 5.0 Å away, it moves 1 by more than the 0.5 Å that is allowed. The largest such move is Ag's 0.71 Å, so the supercell may be too small for it, or the crystal unstable. That bears only on a much dearer site's figure.", "No site between the atoms was calculated. Each cell was relaxed again after the Ba had been pushed 0.3 Å off its place, so that no symmetry could hold it. That gained no more than 0.02 eV. A lower form may still have been missed. Zero-point motion and the entropy of vibrations are left out.", "Only the neutral solute was calculated. The host's bands only touch or overlap slightly, so the real crystal may have a gap, and a charged solute may then cost less."]}, "run_times": {"this_property": ["Choice of a supercell: 2 s on 16 vCPUs (Intel Xeon).", "r²SCAN+rVV10 single point (16 atoms, 360 k-points): 2.1 min on 16 vCPUs (AMD EPYC).", "r²SCAN+rVV10 single point, 17 runs: from 97 s (48 atoms, 18 k-points, spin-polarised) to 5.0 min (48 atoms, 120 k-points) on 16 vCPUs (AMD EPYC), summing to 52 min.", "r²SCAN+rVV10 relaxation in a fixed cell, 18 runs (48 atoms, 18 k-points): from 1.8 min (7 steps) to 7.4 min (29 steps) on 16 vCPUs (AMD EPYC), summing to 57 min.", "Together these used 30 vCPU-hours.", "Its runs, timed or not, include those on the perfect crystal, but not any shared ones behind its elements' energies and its competing phases."]}}